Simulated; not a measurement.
{"material": "Cu₂Sb on AlGaN₂(000-1)", "family": "contacts to nitride semiconductors", "design": {"semiconductor": "AlGaN2", "face": "(000-1)", "contact": "Cu2Sb"}, "name": "Cu₂Sb on AlGaN₂(000-1)", "semiconductor": "AlGaN2", "semiconductor_face": "(000-1)", "contact": "Cu2Sb", "contact_structure": "relaxed from COD 9008317", "contact_space_group": "P4/nmm", "spin": "none, so any magnetic order is left out", "terminating_element": null, "segregated_element": null, "method": "Periodic cells of alternating semiconductor and contact, each with two interfaces and its own orientation of the contact, which takes the strain. The learned potential PET-MAD chose each cell's endings and arrangement. Our DFT code then relaxed all but the semiconductor's middle in r²SCAN (PAW, 480 eV). A barrier joins r²SCAN's Fermi level to the bulk's HSE06 band edges through the electrostatic potential in that middle, with spin–orbit coupling in the valence edge. It is the named face's, and the interface energy is the mean of that face's and the opposite one's. The interface energy is against the bulk semiconductor and the strained contact, whose strain energy is the learned potential's, at the chemical potentials given, which are in the middle of any range that is left free, and against the pure element for any added atoms. That with no reservoir has each cell at the potentials that favour it least, of those that the two crystals allow with the difference between the two mixed elements held as given. A relaxation has settled once its forces are under 0.12 eV/Å and the next step promises under 0.03 eV, or once they are under 0.35 eV/Å and two steps have gained under 0.03 eV.", "check_against_measurements": {"summary": "This method failed its comparison with measurements on such contacts. Against published electron barriers of 13 contacts on GaN and AlN, it was 1.16 eV off (root mean square), though studies of n-type and p-type layers differ by more than that among themselves. Within one study, the difference between two contacts was 1.00 eV off, which is worse than the 0.42 eV of predicting none. AlGaN₂, BN, most compounds and interface energies are unchecked. That comparison came before the search was made to favour stoichiometric faces, and a rerun of most of its cases was still worse than predicting none. The calculated gaps of GaN and AlN are 3.15 and 5.61 eV, against a measured 3.43 (Liu et al., MRS Proceedings) and 6.02 (Physical Review B 82, 075208, 2010). So these values are this method's, and aren't known to be a real contact's.", "properties": {}}, "notes": ["across this face the ordered alloy is a stack of pure planes, and each face is tried with only three of its four endings, so which parent compound's layer the contact meets, and a surplus of up to a plane, needn't be a preference", "on this polar face the barrier is rough, as the potential's slope in the semiconductor's middle is followed in a straight line to the face", "every interface is clean and at 0 K; the search lets the outer 3 to 4 Å of each crystal mix, which for a reactive metal can take up most or all of the contact, as that may be only 11 Å thick", "the search is short and can miss the lowest arrangement, and the barriers have no image lowering or band bending", "the k-mesh is shifted to leave out the zone's centre, so states at a band's very edge aren't sampled; a negative barrier means that the Fermi level lies in the band, and its size is rough", "VASP supplied the band edges' small steps from the k-mesh to the true extrema, and the spin–orbit shift", "the two mixed elements' chemical potentials differ as the energies of formation of AlN and GaN do, or as nearly as the contact allows", "in choosing the cells, any more or less N than a stoichiometric face has was priced at whichever end of the semiconductor's range of chemical potentials favours it least", "AlGaN₂ is an ordered crystal, which stands for the alloy with equal parts", "the search could add or remove outer atoms, so the element that meets the contact needn't be the one that usually ends this face"], "electron_barrier_eV": 2.41, "hole_barrier_eV": 1.77, "hse06_band_gap_eV": 4.18, "interface_energy_J_per_m2": 1.82, "interface_energy_with_no_reservoir_J_per_m2": 1.82, "values_are": "means over the cells", "cells_without_a_result": 0, "barrier_standard_error_eV": 0.22, "barrier_standard_error_is": "from these cells' scatter", "chemical_potentials_against_the_elements_eV": {"Al": -2.6, "Ga": -0.65, "N": -0.65, "Cu": 0.03, "Sb": 0.03}, "cells": [{"contact_face": "(101)", "contact_strains_percent": [3.9, -0.6], "area_angstrom2": 60.0, "formula": "Al35Cu27Ga28N63Sb16", "electron_barrier_eV": 2.16, "hole_barrier_eV": 2.02, "interface_energy_J_per_m2": 1.82, "rough_electron_barrier_at_the_opposite_face_eV": 0.82, "k_mesh": [4, 4, 1], "largest_force_eV_per_angstrom": 0.086, "relaxation_settled": true, "thickest_mixed_layer_angstrom": 0.0, "contact_atoms": 43, "contact_atoms_over_3.6_angstrom_from_the_semiconductors": 29, "structure_from_the_learned_potential": {"lattice_angstrom": [[6.291, 5.448, 0.0], [-7.864, 2.724, 0.0], [-3.242, 1.616, 35.688]], "species": ["Cu", "Cu", "Cu", "Cu", "Cu", "Cu", "Sb", "Sb", "Sb", "Sb", "Cu", "Al", "Al", "Al", "Al", "Al", "N", "N", "N", "N", "N", "N", "N", "Al", "Al", "Ga", "Ga", "Ga", "Ga", "Ga", "Ga", "N", "N", "N", "N", "N", "N", "Ga", "N", "Al", "Al", "Al", "Al", "Al", "Al", "Al", "N", "N", "N", "N", "N", "N", "N", "Ga", "Ga", "Ga", "Ga", "Ga", "Ga", "Ga", "N", "N", "N", "N", "N", "N", "N", "Al", "Al", "Al", "Al", "Al", "Al", "Al", "N", "N", "N", "N", "N", "N", "N", "Ga", "Ga", "Ga", "Ga", "Ga", "Ga", "Ga", "N", "N", "N", "N", "N", "N", "N", "Al", "Al", "Al", "Al", "Al", "Al", "Al", "N", "N", "N", "N", "N", "N", "N", "Ga", "Ga", "Ga", "Ga", "Ga", "Ga", "Ga", "N", "N", "N", "N", "N", "N", "N", "Al", "Al", "Al", "Al", "Al", "Al", "Al", "N", "N", "N", "N", "N", "N", "N", "Cu", "Cu", "Cu", "Sb", "Sb", "Sb", "Sb", "Cu", "Cu", "Cu", "Cu", "Cu", "Cu", "Cu", "Sb", "Sb", "Sb", "Sb", "Cu", "Cu", "Cu", "Cu", "Cu", "Cu", "Cu", "Cu", "Sb", "Sb", "Sb", "Sb", "Cu", "Cu"], "cartesian_positions_angstrom": [[4.684, 5.193, -14.976], [-2.314, 3.672, -14.565], [0.93, 6.38, -14.646], [1.758, 2.472, -13.14], [-3.627, 5.6, -13.487], [-7.005, 2.894, -14.025], [2.538, 4.932, -13.154], [-0.783, 2.13, -13.079], [-4.498, 3.109, -13.128], [-1.074, 5.841, -12.885], [5.096, 5.053, -12.608], [3.146, 5.42, -10.499], [-1.524, 2.693, -10.481], [-4.698, 2.733, -10.458], [-0.019, 5.462, -10.368], [-1.617, 8.146, -10.424], [3.145, 3.596, -9.934], [1.575, 6.362, -9.935], [-1.604, 0.901, -9.86], [-6.311, 3.621, -9.98], [0.027, 3.639, -9.92], [-3.101, 3.654, -9.984], [-1.581, 6.355, -9.798], [1.569, 2.722, -10.532], [-3.118, 5.49, -10.5], [1.58, 6.357, -7.915], [-1.587, 0.906, -7.891], [0.01, 3.628, -7.91], [-3.129, 3.643, -7.942], [-6.297, 3.633, -7.936], [-1.579, 6.358, -7.848], [1.575, 2.715, -7.293], [-3.157, 5.44, -7.273], [-4.71, 2.734, -7.321], [3.135, 5.433, -7.281], [-1.572, 2.732, -7.29], [0.002, 0.014, -7.273], [3.145, 3.62, -7.929], [0.012, 5.445, -7.28], [-4.714, 2.727, -5.386], [-3.152, 5.444, -5.363], [-1.574, 2.726, -5.372], [0.006, 5.446, -5.366], [0.005, 0.005, -5.363], [1.575, 2.72, -5.373], [3.144, 5.444, -5.368], [-6.284, 3.63, -4.823], [3.141, 3.63, -4.818], [-3.146, 3.629, -4.822], [-1.574, 6.355, -4.825], [-1.574, 0.908, -4.824], [0.001, 3.628, -4.823], [1.573, 6.36, -4.825], [-6.291, 3.632, -2.846], [3.145, 3.632, -2.846], [-3.145, 3.632, -2.846], [-1.573, 6.356, -2.846], [-1.573, 0.908, -2.846], [0.0, 3.632, -2.846], [1.573, 6.356, -2.846], [-4.718, 2.724, -2.178], [-3.145, 5.448, -2.178], [-1.573, 2.724, -2.178], [0.0, 5.448, -2.178], [0.0, 0.0, -2.178], [1.573, 2.724, -2.178], [3.145, 5.448, -2.178], [-4.718, 2.724, -0.286], [-3.145, 5.448, -0.286], [-1.573, 2.724, -0.286], [0.0, 5.448, -0.286], [0.0, 0.0, -0.286], [1.573, 2.724, -0.286], [3.145, 5.448, -0.286], [-6.291, 3.632, 0.286], [3.145, 3.632, 0.286], [-3.145, 3.632, 0.286], [-1.573, 6.356, 0.286], [-1.573, 0.908, 0.286], [0.0, 3.632, 0.286], [1.573, 6.356, 0.286], [-6.291, 3.632, 2.252], [3.145, 3.632, 2.252], [-3.145, 3.632, 2.252], [-1.573, 6.356, 2.252], [-1.573, 0.908, 2.252], [0.0, 3.632, 2.252], [1.573, 6.356, 2.252], [-4.718, 2.724, 2.919], [-3.145, 5.448, 2.919], [-1.573, 2.724, 2.919], [0.0, 5.448, 2.919], [0.0, 0.0, 2.919], [1.573, 2.724, 2.919], [3.145, 5.448, 2.919], [-4.716, 2.724, 4.809], [-3.145, 5.448, 4.806], [-1.573, 2.724, 4.813], [0.003, 5.45, 4.816], [0.0, -0.0, 4.809], [1.574, 2.723, 4.812], [3.147, 5.45, 4.813], [-6.29, 3.627, 5.389], [3.15, 3.63, 5.389], [-3.148, 3.637, 5.395], [-1.579, 6.356, 5.388], [-1.57, 0.907, 5.39], [-0.0, 3.629, 5.382], [1.576, 6.361, 5.392], [-6.286, 3.624, 7.344], [3.156, 3.633, 7.344], [-1.58, 6.357, 7.344], [-3.153, 3.638, 7.354], [-0.008, 3.63, 7.339], [-1.57, 0.907, 7.349], [1.581, 6.367, 7.357], [-0.006, 5.455, 7.972], [1.581, 2.721, 7.988], [3.152, 5.441, 8.01], [-1.589, 2.725, 8.004], [-1.566, 8.166, 8.03], [-4.719, 2.74, 8.053], [-3.144, 5.448, 8.068], [0.032, 5.429, 9.848], [1.551, 2.749, 9.857], [3.155, 5.486, 9.906], [-1.558, 2.704, 9.895], [6.265, 5.452, 9.92], [-4.73, 2.707, 9.958], [-3.14, 5.439, 9.962], [-0.006, 3.632, 10.369], [1.567, 6.35, 10.404], [-1.569, 0.901, 10.459], [3.14, 3.639, 10.497], [-1.542, 6.342, 10.507], [-6.312, 3.666, 10.503], [-3.155, 3.618, 10.564], [1.504, 5.95, 12.313], [-1.387, 1.264, 12.381], [-0.063, 3.672, 12.341], [1.254, 1.264, 12.609], [2.853, 3.82, 12.626], [-1.132, 6.152, 12.657], [-2.883, 3.413, 12.766], [-5.508, 2.162, 13.958], [3.107, 6.593, 14.151], [-3.144, 5.76, 14.196], [-0.667, 2.438, 14.438], [0.687, 4.825, 14.408], [-4.198, 3.787, 15.322], [-1.052, 6.461, 15.459], [-1.309, 0.105, 15.68], [1.856, 2.979, 15.91], [1.496, 6.659, 16.275], [-1.696, 4.064, 16.222], [-6.526, 3.172, 16.472], [-3.493, 5.922, 16.809], [2.726, 4.872, 17.784], [-0.37, 2.06, 17.357], [-4.176, 3.574, 17.793], [-1.05, 6.077, 17.944], [1.977, 2.564, 18.538], [5.154, 5.242, 18.419], [-2.688, 1.855, 19.038], [0.504, 4.56, 19.442], [-6.45, 2.8, 19.242], [-3.286, 5.525, 19.497], [-0.225, 2.075, 19.94], [3.073, 4.9, 20.244]]}, "structure_relaxed_in_r2scan": {"lattice_angstrom": [[6.291, 5.448, 0.0], [-7.864, 2.724, 0.0], [-3.189, 1.686, 35.686]], "species": ["Cu", "Cu", "Cu", "Cu", "Cu", "Cu", "Sb", "Sb", "Sb", "Sb", "Cu", "Al", "Al", "Al", "Al", "Al", "N", "N", "N", "N", "N", "N", "N", "Al", "Al", "Ga", "Ga", "Ga", "Ga", "Ga", "Ga", "N", "N", "N", "N", "N", "N", "Ga", "N", "Al", "Al", "Al", "Al", "Al", "Al", "Al", "N", "N", "N", "N", "N", "N", "N", "Ga", "Ga", "Ga", "Ga", "Ga", "Ga", "Ga", "N", "N", "N", "N", "N", "N", "N", "Al", "Al", "Al", "Al", "Al", "Al", "Al", "N", "N", "N", "N", "N", "N", "N", "Ga", "Ga", "Ga", "Ga", "Ga", "Ga", "Ga", "N", "N", "N", "N", "N", "N", "N", "Al", "Al", "Al", "Al", "Al", "Al", "Al", "N", "N", "N", "N", "N", "N", "N", "Ga", "Ga", "Ga", "Ga", "Ga", "Ga", "Ga", "N", "N", "N", "N", "N", "N", "N", "Al", "Al", "Al", "Al", "Al", "Al", "Al", "N", "N", "N", "N", "N", "N", "N", "Cu", "Cu", "Cu", "Sb", "Sb", "Sb", "Sb", "Cu", "Cu", "Cu", "Cu", "Cu", "Cu", "Cu", "Sb", "Sb", "Sb", "Sb", "Cu", "Cu", "Cu", "Cu", "Cu", "Cu", "Cu", "Cu", "Sb", "Sb", "Sb", "Sb", "Cu", "Cu"], "cartesian_positions_angstrom": [[4.56, 5.027, -15.02], [-2.301, 3.581, -14.594], [0.91, 6.24, -14.687], [1.834, 2.393, -13.076], [-3.561, 5.56, -13.419], [-6.938, 2.854, -14.053], [2.574, 4.888, -13.132], [-0.692, 2.149, -13.039], [-4.436, 3.049, -13.166], [-1.016, 5.852, -12.871], [5.149, 5.074, -12.67], [3.132, 5.422, -10.5], [-1.523, 2.699, -10.484], [-4.705, 2.735, -10.497], [-0.025, 5.471, -10.376], [-1.619, 8.15, -10.468], [3.14, 3.601, -9.926], [1.572, 6.371, -9.917], [-1.609, 0.901, -9.864], [-6.312, 3.625, -9.969], [0.022, 3.65, -9.899], [-3.11, 3.654, -9.98], [-1.591, 6.365, -9.805], [1.557, 2.728, -10.568], [-3.124, 5.493, -10.54], [1.576, 6.363, -7.929], [-1.587, 0.905, -7.909], [0.009, 3.634, -7.923], [-3.133, 3.648, -7.968], [-6.3, 3.635, -7.964], [-1.587, 6.363, -7.872], [1.573, 2.716, -7.286], [-3.16, 5.441, -7.266], [-4.713, 2.74, -7.31], [3.134, 5.435, -7.277], [-1.577, 2.734, -7.287], [0.002, 0.017, -7.266], [3.142, 3.62, -7.95], [0.006, 5.452, -7.27], [-4.717, 2.73, -5.392], [-3.153, 5.445, -5.371], [-1.576, 2.729, -5.381], [0.003, 5.449, -5.372], [0.002, 0.008, -5.37], [1.573, 2.722, -5.382], [3.141, 5.445, -5.376], [-6.286, 3.633, -4.815], [3.141, 3.632, -4.812], [-3.147, 3.631, -4.814], [-1.575, 6.358, -4.817], [-1.576, 0.911, -4.817], [0.0, 3.631, -4.817], [1.573, 6.363, -4.818], [-6.291, 3.632, -2.846], [3.145, 3.632, -2.846], [-3.145, 3.632, -2.846], [-1.573, 6.356, -2.846], [-1.573, 0.908, -2.846], [0.0, 3.632, -2.846], [1.573, 6.356, -2.846], [-4.718, 2.724, -2.178], [-3.145, 5.448, -2.178], [-1.573, 2.724, -2.178], [0.0, 5.448, -2.178], [0.0, 0.0, -2.178], [1.573, 2.724, -2.178], [3.145, 5.448, -2.178], [-4.718, 2.724, -0.286], [-3.145, 5.448, -0.286], [-1.573, 2.724, -0.286], [0.0, 5.448, -0.286], [0.0, 0.0, -0.286], [1.573, 2.724, -0.286], [3.145, 5.448, -0.286], [-6.291, 3.632, 0.286], [3.145, 3.632, 0.286], [-3.145, 3.632, 0.286], [-1.573, 6.356, 0.286], [-1.573, 0.908, 0.286], [0.0, 3.632, 0.286], [1.573, 6.356, 0.286], [-6.291, 3.632, 2.252], [3.145, 3.632, 2.252], [-3.145, 3.632, 2.252], [-1.573, 6.356, 2.252], [-1.573, 0.908, 2.252], [0.0, 3.632, 2.252], [1.573, 6.356, 2.252], [-4.718, 2.724, 2.919], [-3.145, 5.448, 2.919], [-1.573, 2.724, 2.919], [0.0, 5.448, 2.919], [0.0, 0.0, 2.919], [1.573, 2.724, 2.919], [3.145, 5.448, 2.919], [-4.722, 2.724, 4.814], [-3.151, 5.448, 4.811], [-1.579, 2.725, 4.818], [-0.004, 5.45, 4.821], [-0.006, -0.0, 4.815], [1.569, 2.723, 4.818], [3.142, 5.449, 4.818], [-6.296, 3.628, 5.383], [3.145, 3.631, 5.384], [-3.155, 3.637, 5.389], [-1.585, 6.355, 5.383], [-1.576, 0.908, 5.383], [-0.005, 3.63, 5.376], [1.571, 6.36, 5.386], [-6.295, 3.623, 7.346], [3.147, 3.634, 7.349], [-1.592, 6.354, 7.347], [-3.167, 3.639, 7.356], [-0.018, 3.63, 7.342], [-1.583, 0.906, 7.352], [1.571, 6.365, 7.359], [-0.015, 5.453, 7.964], [1.57, 2.721, 7.975], [3.14, 5.442, 8.005], [-1.6, 2.726, 7.988], [-1.578, 8.167, 8.01], [-4.73, 2.734, 8.04], [-3.155, 5.447, 8.06], [0.013, 5.43, 9.851], [1.538, 2.753, 9.853], [3.139, 5.487, 9.916], [-1.578, 2.711, 9.888], [6.251, 5.456, 9.908], [-4.739, 2.701, 9.955], [-3.16, 5.44, 9.97], [-0.025, 3.63, 10.347], [1.55, 6.344, 10.406], [-1.579, 0.91, 10.432], [3.124, 3.645, 10.486], [-1.56, 6.349, 10.484], [-6.319, 3.663, 10.469], [-3.171, 3.616, 10.549], [1.42, 5.906, 12.331], [-1.313, 1.298, 12.346], [-0.073, 3.685, 12.325], [1.26, 1.231, 12.584], [2.805, 3.83, 12.635], [-1.114, 6.241, 12.636], [-2.876, 3.39, 12.763], [-5.325, 2.273, 13.932], [3.199, 6.492, 14.045], [-3.11, 5.838, 14.175], [-0.587, 2.37, 14.444], [0.587, 4.765, 14.441], [-4.019, 3.809, 15.36], [-0.965, 6.499, 15.47], [-1.253, 0.114, 15.675], [1.975, 2.993, 15.878], [1.637, 6.619, 16.156], [-1.57, 4.081, 16.184], [-6.348, 3.185, 16.383], [-3.401, 5.931, 16.81], [2.736, 4.834, 17.815], [-0.276, 2.03, 17.274], [-4.128, 3.589, 17.812], [-1.039, 6.059, 17.961], [1.994, 2.527, 18.5], [5.152, 5.267, 18.413], [-2.743, 1.826, 19.065], [0.49, 4.472, 19.374], [-6.41, 2.781, 19.184], [-3.282, 5.538, 19.503], [-0.252, 1.986, 19.878], [3.049, 4.897, 20.285]]}}, {"contact_face": "(101)", "contact_strains_percent": [3.9, -0.6], "area_angstrom2": 60.0, "formula": "Al35Cu28Ga28N63Sb16", "electron_barrier_eV": 2.85, "hole_barrier_eV": 1.34, "interface_energy_J_per_m2": 1.83, "rough_electron_barrier_at_the_opposite_face_eV": 0.96, "k_mesh": [4, 4, 1], "largest_force_eV_per_angstrom": 0.111, "relaxation_settled": true, "thickest_mixed_layer_angstrom": 0.0, "contact_atoms": 44, "contact_atoms_over_3.6_angstrom_from_the_semiconductors": 29, "structure_from_the_learned_potential": {"lattice_angstrom": [[6.291, 5.448, 0.0], [-7.864, 2.724, 0.0], [-3.241, -1.759, 35.966]], "species": ["Cu", "Cu", "Cu", "Cu", "Cu", "Cu", "Sb", "Sb", "Sb", "Sb", "Cu", "Al", "Al", "Al", "Al", "N", "N", "N", "N", "N", "N", "N", "Al", "Al", "Al", "Ga", "Ga", "Ga", "Ga", "N", "N", "Ga", "Ga", "N", "N", "N", "N", "N", "Ga", "Al", "Al", "Al", "Al", "Al", "Al", "Al", "N", "N", "N", "N", "N", "N", "N", "Ga", "Ga", "Ga", "Ga", "Ga", "Ga", "Ga", "N", "N", "N", "N", "N", "N", "N", "Al", "Al", "Al", "Al", "Al", "Al", "Al", "N", "N", "N", "N", "N", "N", "N", "Ga", "Ga", "Ga", "Ga", "Ga", "Ga", "Ga", "N", "N", "N", "N", "N", "N", "N", "Al", "Al", "Al", "Al", "Al", "Al", "Al", "N", "N", "N", "N", "N", "N", "N", "Ga", "Ga", "Ga", "Ga", "Ga", "Ga", "Ga", "N", "N", "N", "N", "N", "N", "N", "Al", "Al", "Al", "Al", "Al", "Al", "Al", "N", "N", "N", "N", "N", "N", "N", "Cu", "Cu", "Cu", "Cu", "Sb", "Sb", "Sb", "Sb", "Cu", "Cu", "Cu", "Cu", "Cu", "Cu", "Cu", "Sb", "Sb", "Sb", "Sb", "Cu", "Cu", "Cu", "Cu", "Cu", "Cu", "Cu", "Cu", "Sb", "Sb", "Sb", "Sb", "Cu", "Cu"], "cartesian_positions_angstrom": [[1.026, 1.287, -15.034], [4.249, 4.195, -14.626], [-2.855, 2.717, -14.558], [-5.161, 2.485, -13.504], [1.743, 3.688, -13.959], [0.215, 5.619, -13.096], [-1.5, 7.572, -13.208], [-0.81, 3.282, -13.017], [-4.116, 4.823, -12.973], [2.83, 5.956, -13.026], [1.196, 1.655, -12.628], [-1.575, 8.162, -10.522], [-1.513, 2.739, -10.463], [-3.171, 5.416, -10.445], [3.147, 5.48, -10.399], [-6.289, 3.615, -9.91], [-1.552, 0.917, -9.928], [-3.143, 3.59, -9.933], [3.14, 3.652, -9.922], [-1.594, 6.327, -9.95], [1.541, 6.376, -9.932], [0.034, 3.659, -9.844], [-4.731, 2.73, -10.51], [1.569, 2.729, -10.413], [-0.015, 5.431, -10.507], [-1.56, 0.914, -7.922], [-3.144, 3.615, -7.918], [-1.575, 6.348, -7.934], [3.146, 3.636, -7.901], [-4.716, 2.724, -7.284], [1.581, 2.718, -7.281], [0.01, 3.644, -7.882], [1.557, 6.365, -7.917], [-0.004, 5.461, -7.275], [-0.002, -0.011, -7.295], [3.143, 5.459, -7.306], [-3.146, 5.439, -7.304], [-1.568, 2.724, -7.286], [-6.291, 3.622, -7.903], [-4.715, 2.725, -5.368], [-3.142, 5.446, -5.377], [-1.571, 2.723, -5.37], [0.001, 5.453, -5.364], [-0.0, -0.004, -5.374], [1.576, 2.721, -5.365], [3.146, 5.451, -5.378], [-6.292, 3.628, -4.825], [3.149, 3.634, -4.83], [-3.143, 3.633, -4.825], [-1.575, 6.355, -4.823], [-1.573, 0.906, -4.828], [0.002, 3.632, -4.825], [1.575, 6.356, -4.824], [-6.291, 3.632, -2.846], [3.145, 3.632, -2.846], [-3.145, 3.632, -2.846], [-1.573, 6.356, -2.846], [-1.573, 0.908, -2.846], [0.0, 3.632, -2.846], [1.573, 6.356, -2.846], [-4.718, 2.724, -2.178], [-3.145, 5.448, -2.178], [-1.573, 2.724, -2.178], [0.0, 5.448, -2.178], [0.0, 0.0, -2.178], [1.573, 2.724, -2.178], [3.145, 5.448, -2.178], [-4.718, 2.724, -0.286], [-3.145, 5.448, -0.286], [-1.573, 2.724, -0.286], [0.0, 5.448, -0.286], [0.0, 0.0, -0.286], [1.573, 2.724, -0.286], [3.145, 5.448, -0.286], [-6.291, 3.632, 0.286], [3.145, 3.632, 0.286], [-3.145, 3.632, 0.286], [-1.573, 6.356, 0.286], [-1.573, 0.908, 0.286], [0.0, 3.632, 0.286], [1.573, 6.356, 0.286], [-6.291, 3.632, 2.252], [3.145, 3.632, 2.252], [-3.145, 3.632, 2.252], [-1.573, 6.356, 2.252], [-1.573, 0.908, 2.252], [0.0, 3.632, 2.252], [1.573, 6.356, 2.252], [-4.718, 2.724, 2.919], [-3.145, 5.448, 2.919], [-1.573, 2.724, 2.919], [0.0, 5.448, 2.919], [0.0, 0.0, 2.919], [1.573, 2.724, 2.919], [3.145, 5.448, 2.919], [-4.719, 2.726, 4.817], [-3.142, 5.45, 4.817], [-1.572, 2.722, 4.817], [0.001, 5.449, 4.812], [0.001, 0.0, 4.818], [1.574, 2.724, 4.811], [3.147, 5.448, 4.812], [-6.292, 3.636, 5.392], [3.142, 3.633, 5.386], [-3.145, 3.632, 5.378], [-1.568, 6.356, 5.392], [-1.575, 0.904, 5.392], [0.003, 3.634, 5.384], [1.574, 6.352, 5.385], [0.007, 3.64, 7.341], [1.578, 6.346, 7.344], [3.136, 3.635, 7.345], [-3.145, 3.634, 7.338], [-1.566, 6.364, 7.362], [-1.57, 0.899, 7.362], [-6.3, 3.635, 7.362], [-4.718, 2.712, 7.981], [-3.156, 5.456, 7.983], [-1.562, 2.731, 7.98], [6.29, 5.45, 8.025], [3.139, 5.439, 8.04], [1.566, 2.736, 8.039], [0.012, 5.446, 8.035], [-4.712, 2.741, 9.867], [-3.126, 5.437, 9.87], [-1.594, 2.716, 9.863], [1.557, 2.701, 9.938], [-0.007, 5.475, 9.935], [3.176, 5.446, 9.947], [6.291, 5.452, 9.952], [-3.146, 3.633, 10.375], [-6.274, 3.622, 10.432], [-1.571, 0.927, 10.434], [-1.582, 6.352, 10.429], [1.594, 6.358, 10.516], [3.145, 3.611, 10.523], [-0.021, 3.645, 10.525], [-5.837, 3.554, 12.327], [-3.134, 3.656, 12.398], [-1.801, 1.404, 12.314], [-1.833, 5.999, 12.313], [3.194, 3.098, 12.668], [-0.495, 3.747, 12.652], [1.836, 6.735, 12.695], [-0.019, 0.061, 13.645], [3.664, 5.184, 14.065], [1.297, 4.606, 14.303], [-5.482, 3.341, 14.713], [-2.568, 5.926, 14.616], [-1.746, 1.999, 14.657], [2.97, 2.978, 15.657], [-4.08, 1.352, 15.595], [-0.359, 6.547, 16.095], [0.446, 2.502, 16.054], [-3.039, 3.798, 16.117], [4.015, 5.164, 16.672], [-5.502, 3.484, 17.155], [1.405, 4.766, 17.089], [-0.983, 4.243, 17.89], [-0.004, 0.222, 17.848], [-4.664, 5.767, 18.218], [-3.916, 1.61, 18.083], [0.792, 2.49, 18.758], [0.02, 6.655, 18.771], [-2.392, 5.902, 19.549], [-1.704, 1.784, 19.379], [-5.099, 3.52, 19.736], [1.73, 4.834, 19.751], [-7.629, 2.825, 20.366], [-0.775, 4.023, 20.401]]}, "structure_relaxed_in_r2scan": {"lattice_angstrom": [[6.291, 5.448, 0.0], [-7.864, 2.724, 0.0], [-3.185, -1.819, 35.963]], "species": ["Cu", "Cu", "Cu", "Cu", "Cu", "Cu", "Sb", "Sb", "Sb", "Sb", "Cu", "Al", "Al", "Al", "Al", "N", "N", "N", "N", "N", "N", "N", "Al", "Al", "Al", "Ga", "Ga", "Ga", "Ga", "N", "N", "Ga", "Ga", "N", "N", "N", "N", "N", "Ga", "Al", "Al", "Al", "Al", "Al", "Al", "Al", "N", "N", "N", "N", "N", "N", "N", "Ga", "Ga", "Ga", "Ga", "Ga", "Ga", "Ga", "N", "N", "N", "N", "N", "N", "N", "Al", "Al", "Al", "Al", "Al", "Al", "Al", "N", "N", "N", "N", "N", "N", "N", "Ga", "Ga", "Ga", "Ga", "Ga", "Ga", "Ga", "N", "N", "N", "N", "N", "N", "N", "Al", "Al", "Al", "Al", "Al", "Al", "Al", "N", "N", "N", "N", "N", "N", "N", "Ga", "Ga", "Ga", "Ga", "Ga", "Ga", "Ga", "N", "N", "N", "N", "N", "N", "N", "Al", "Al", "Al", "Al", "Al", "Al", "Al", "N", "N", "N", "N", "N", "N", "N", "Cu", "Cu", "Cu", "Cu", "Sb", "Sb", "Sb", "Sb", "Cu", "Cu", "Cu", "Cu", "Cu", "Cu", "Cu", "Sb", "Sb", "Sb", "Sb", "Cu", "Cu", "Cu", "Cu", "Cu", "Cu", "Cu", "Cu", "Sb", "Sb", "Sb", "Sb", "Cu", "Cu"], "cartesian_positions_angstrom": [[0.984, 1.28, -15.091], [4.196, 4.242, -14.601], [-2.96, 2.765, -14.595], [-5.206, 2.515, -13.343], [1.703, 3.767, -13.912], [0.198, 5.635, -13.025], [-1.536, 7.578, -13.195], [-0.903, 3.321, -13.057], [-4.185, 4.861, -12.947], [2.789, 6.012, -13.0], [1.109, 1.709, -12.696], [-1.577, 8.156, -10.522], [-1.512, 2.745, -10.486], [-3.168, 5.412, -10.471], [3.148, 5.486, -10.408], [-6.291, 3.611, -9.9], [-1.549, 0.921, -9.91], [-3.141, 3.59, -9.926], [3.147, 3.653, -9.912], [-1.589, 6.323, -9.933], [1.549, 6.374, -9.902], [0.046, 3.648, -9.858], [-4.737, 2.725, -10.548], [1.58, 2.716, -10.486], [-0.002, 5.43, -10.538], [-1.555, 0.913, -7.934], [-3.143, 3.612, -7.944], [-1.57, 6.342, -7.952], [3.146, 3.632, -7.927], [-4.714, 2.724, -7.269], [1.584, 2.714, -7.269], [0.019, 3.64, -7.914], [1.56, 6.366, -7.933], [-0.0, 5.454, -7.265], [0.003, -0.015, -7.281], [3.147, 5.455, -7.291], [-3.145, 5.436, -7.293], [-1.563, 2.725, -7.277], [-6.287, 3.622, -7.93], [-4.715, 2.723, -5.374], [-3.143, 5.444, -5.386], [-1.57, 2.724, -5.378], [0.001, 5.45, -5.372], [0.001, -0.006, -5.38], [1.578, 2.72, -5.373], [3.147, 5.449, -5.384], [-6.29, 3.628, -4.811], [3.15, 3.632, -4.817], [-3.142, 3.632, -4.813], [-1.574, 6.353, -4.812], [-1.57, 0.907, -4.816], [0.004, 3.631, -4.812], [1.576, 6.355, -4.811], [-6.291, 3.632, -2.846], [3.145, 3.632, -2.846], [-3.145, 3.632, -2.846], [-1.573, 6.356, -2.846], [-1.573, 0.908, -2.846], [0.0, 3.632, -2.846], [1.573, 6.356, -2.846], [-4.718, 2.724, -2.178], [-3.145, 5.448, -2.178], [-1.573, 2.724, -2.178], [0.0, 5.448, -2.178], [0.0, 0.0, -2.178], [1.573, 2.724, -2.178], [3.145, 5.448, -2.178], [-4.718, 2.724, -0.286], [-3.145, 5.448, -0.286], [-1.573, 2.724, -0.286], [0.0, 5.448, -0.286], [0.0, 0.0, -0.286], [1.573, 2.724, -0.286], [3.145, 5.448, -0.286], [-6.291, 3.632, 0.286], [3.145, 3.632, 0.286], [-3.145, 3.632, 0.286], [-1.573, 6.356, 0.286], [-1.573, 0.908, 0.286], [0.0, 3.632, 0.286], [1.573, 6.356, 0.286], [-6.291, 3.632, 2.252], [3.145, 3.632, 2.252], [-3.145, 3.632, 2.252], [-1.573, 6.356, 2.252], [-1.573, 0.908, 2.252], [0.0, 3.632, 2.252], [1.573, 6.356, 2.252], [-4.718, 2.724, 2.919], [-3.145, 5.448, 2.919], [-1.573, 2.724, 2.919], [0.0, 5.448, 2.919], [0.0, 0.0, 2.919], [1.573, 2.724, 2.919], [3.145, 5.448, 2.919], [-4.723, 2.724, 4.825], [-3.146, 5.449, 4.824], [-1.576, 2.72, 4.824], [-0.003, 5.448, 4.818], [-0.003, -0.001, 4.825], [1.57, 2.723, 4.818], [3.143, 5.447, 4.818], [-6.297, 3.636, 5.385], [3.139, 3.632, 5.379], [-3.149, 3.632, 5.372], [-1.57, 6.355, 5.385], [-1.578, 0.903, 5.385], [-0.0, 3.634, 5.377], [1.571, 6.351, 5.378], [0.001, 3.639, 7.345], [1.571, 6.341, 7.348], [3.129, 3.633, 7.348], [-3.151, 3.632, 7.343], [-1.571, 6.364, 7.367], [-1.576, 0.896, 7.367], [-6.308, 3.632, 7.366], [-4.725, 2.708, 7.966], [-3.16, 5.455, 7.972], [-1.568, 2.729, 7.967], [6.283, 5.447, 8.02], [3.135, 5.436, 8.027], [1.561, 2.732, 8.024], [0.003, 5.445, 8.025], [-4.722, 2.737, 9.857], [-3.133, 5.436, 9.867], [-1.601, 2.714, 9.861], [1.546, 2.699, 9.933], [-0.019, 5.469, 9.937], [3.171, 5.443, 9.942], [6.279, 5.448, 9.963], [-3.157, 3.631, 10.341], [-6.281, 3.619, 10.41], [-1.583, 0.931, 10.421], [-1.59, 6.347, 10.424], [1.586, 6.351, 10.49], [3.136, 3.608, 10.5], [-0.027, 3.643, 10.506], [-5.839, 3.555, 12.316], [-3.156, 3.675, 12.356], [-1.833, 1.408, 12.327], [-1.856, 5.971, 12.331], [3.204, 3.097, 12.639], [-0.507, 3.673, 12.645], [1.831, 6.732, 12.649], [-0.028, 0.076, 13.632], [3.647, 5.17, 14.047], [1.27, 4.624, 14.295], [-5.41, 3.386, 14.702], [-2.548, 5.947, 14.654], [-1.701, 1.895, 14.757], [2.968, 3.016, 15.676], [-4.079, 1.359, 15.6], [-0.367, 6.617, 16.094], [0.436, 2.523, 16.106], [-3.004, 3.803, 16.119], [4.048, 5.189, 16.659], [-5.491, 3.548, 17.153], [1.428, 4.805, 17.048], [-0.929, 4.221, 17.926], [0.024, 0.235, 17.844], [-4.662, 5.792, 18.256], [-3.937, 1.662, 18.105], [0.8, 2.461, 18.794], [0.011, 6.666, 18.757], [-2.348, 5.873, 19.546], [-1.716, 1.815, 19.429], [-5.084, 3.511, 19.744], [1.726, 4.862, 19.723], [-7.632, 2.857, 20.366], [-0.722, 4.021, 20.427]]}}, {"contact_face": "(110)", "contact_strains_percent": [4.0, -3.8], "area_angstrom2": 34.3, "formula": "Al20Cu18Ga16N36Sb10", "electron_barrier_eV": 2.24, "hole_barrier_eV": 1.95, "interface_energy_J_per_m2": 1.81, "rough_electron_barrier_at_the_opposite_face_eV": 1.11, "k_mesh": [6, 4, 1], "largest_force_eV_per_angstrom": 0.083, "relaxation_settled": true, "thickest_mixed_layer_angstrom": 0.0, "contact_atoms": 28, "contact_atoms_over_3.6_angstrom_from_the_semiconductors": 20, "structure_from_the_learned_potential": {"lattice_angstrom": [[4.718, 2.724, 0.0], [-3.145, 5.448, 0.0], [0.602, 2.172, 37.032]], "species": ["Sb", "Cu", "Cu", "Sb", "Cu", "Cu", "Sb", "Sb", "Cu", "Cu", "Al", "Al", "Al", "N", "N", "N", "N", "Al", "Ga", "Ga", "Ga", "N", "N", "N", "N", "Ga", "Al", "Al", "Al", "Al", "N", "N", "N", "N", "Ga", "Ga", "Ga", "Ga", "N", "N", "N", "N", "Al", "Al", "Al", "Al", "N", "N", "N", "N", "Ga", "Ga", "Ga", "Ga", "N", "N", "N", "N", "Al", "Al", "Al", "Al", "N", "N", "N", "N", "Ga", "Ga", "Ga", "Ga", "N", "N", "N", "N", "Al", "Al", "Al", "Al", "N", "N", "N", "N", "Cu", "Cu", "Sb", "Sb", "Cu", "Cu", "Sb", "Sb", "Cu", "Cu", "Cu", "Cu", "Sb", "Sb", "Cu", "Cu", "Cu", "Cu"], "cartesian_positions_angstrom": [[-0.061, 5.942, -15.919], [2.213, 7.44, -15.815], [1.276, 3.608, -15.806], [3.555, 5.116, -15.924], [3.314, 2.799, -14.478], [0.951, 1.435, -14.482], [1.273, 3.619, -12.975], [2.227, 7.44, -12.968], [3.535, 5.102, -13.151], [3.066, 0.483, -13.142], [1.6, 8.147, -10.433], [1.568, 2.752, -10.433], [3.156, 5.433, -10.496], [-1.563, 6.381, -9.918], [3.176, 3.621, -9.921], [-0.029, 3.651, -9.903], [1.578, 6.315, -9.902], [-0.006, 5.459, -10.499], [3.156, 3.63, -7.912], [1.575, 6.337, -7.911], [-0.012, 3.639, -7.912], [-0.003, 5.45, -7.278], [1.571, 2.732, -7.295], [4.727, 2.714, -7.296], [3.149, 5.439, -7.278], [1.579, 0.914, -7.912], [-1.57, 2.721, -5.367], [0.0, 5.448, -5.367], [0.003, -0.004, -5.376], [1.574, 2.725, -5.375], [1.574, 6.354, -4.821], [-1.574, 6.356, -4.824], [3.147, 3.627, -4.823], [0.001, 3.631, -4.821], [1.573, 6.356, -2.846], [-1.573, 6.356, -2.846], [3.145, 3.632, -2.846], [0.0, 3.632, -2.846], [-1.573, 2.724, -2.178], [0.0, 5.448, -2.178], [0.0, 0.0, -2.178], [1.573, 2.724, -2.178], [-1.573, 2.724, -0.286], [0.0, 5.448, -0.286], [0.0, 0.0, -0.286], [1.573, 2.724, -0.286], [1.573, 6.356, 0.286], [-1.573, 6.356, 0.286], [3.145, 3.632, 0.286], [0.0, 3.632, 0.286], [1.573, 6.356, 2.252], [-1.573, 6.356, 2.252], [3.145, 3.632, 2.252], [0.0, 3.632, 2.252], [-1.573, 2.724, 2.919], [0.0, 5.448, 2.919], [0.0, 0.0, 2.919], [1.573, 2.724, 2.919], [-1.57, 2.723, 4.812], [0.001, 5.449, 4.813], [0.001, -0.0, 4.813], [1.573, 2.726, 4.812], [1.575, 6.354, 5.387], [-1.573, 6.358, 5.387], [3.146, 3.63, 5.39], [-0.001, 3.633, 5.39], [1.57, 0.921, 7.345], [1.582, 6.349, 7.345], [-0.005, 3.634, 7.352], [3.144, 3.628, 7.352], [-0.004, 5.46, 8.008], [-3.138, 5.44, 8.008], [3.148, 5.44, 8.024], [1.566, 2.732, 8.024], [-0.012, 5.434, 9.889], [1.555, 8.169, 9.89], [1.564, 2.781, 9.927], [-1.528, 2.688, 9.927], [1.555, 0.936, 10.457], [1.588, 6.327, 10.457], [-0.017, 3.663, 10.478], [3.163, 3.602, 10.481], [-0.197, 3.956, 12.428], [3.331, 3.298, 12.431], [1.505, 1.003, 12.606], [1.619, 6.241, 12.607], [-0.806, 2.266, 14.135], [1.558, 3.607, 14.134], [3.67, 2.697, 15.404], [-0.544, 4.543, 15.413], [1.874, 5.797, 15.603], [1.25, 1.434, 15.603], [-0.797, 2.253, 16.912], [1.566, 3.614, 16.912], [1.327, 1.306, 18.343], [1.802, 5.926, 18.345], [-0.459, 4.394, 18.314], [3.592, 2.83, 18.317], [1.564, 3.615, 19.76], [-0.798, 2.253, 19.76]]}, "structure_relaxed_in_r2scan": {"lattice_angstrom": [[4.718, 2.724, 0.0], [-3.145, 5.448, 0.0], [0.615, 2.179, 36.998]], "species": ["Sb", "Cu", "Cu", "Sb", "Cu", "Cu", "Sb", "Sb", "Cu", "Cu", "Al", "Al", "Al", "N", "N", "N", "N", "Al", "Ga", "Ga", "Ga", "N", "N", "N", "N", "Ga", "Al", "Al", "Al", "Al", "N", "N", "N", "N", "Ga", "Ga", "Ga", "Ga", "N", "N", "N", "N", "Al", "Al", "Al", "Al", "N", "N", "N", "N", "Ga", "Ga", "Ga", "Ga", "N", "N", "N", "N", "Al", "Al", "Al", "Al", "N", "N", "N", "N", "Ga", "Ga", "Ga", "Ga", "N", "N", "N", "N", "Al", "Al", "Al", "Al", "N", "N", "N", "N", "Cu", "Cu", "Sb", "Sb", "Cu", "Cu", "Sb", "Sb", "Cu", "Cu", "Cu", "Cu", "Sb", "Sb", "Cu", "Cu", "Cu", "Cu"], "cartesian_positions_angstrom": [[-0.073, 5.948, -15.868], [2.182, 7.478, -15.892], [1.289, 3.576, -15.897], [3.555, 5.112, -15.871], [3.304, 2.809, -14.467], [0.95, 1.439, -14.468], [1.247, 3.658, -12.991], [2.229, 7.409, -12.987], [3.553, 5.083, -13.105], [3.042, 0.521, -13.105], [1.599, 8.137, -10.441], [1.558, 2.76, -10.442], [3.168, 5.425, -10.542], [-1.575, 6.386, -9.914], [3.172, 3.612, -9.915], [-0.028, 3.662, -9.899], [1.586, 6.313, -9.898], [-0.007, 5.476, -10.544], [3.157, 3.629, -7.931], [1.578, 6.331, -7.934], [-0.017, 3.647, -7.934], [-0.005, 5.455, -7.269], [1.568, 2.736, -7.288], [4.728, 2.711, -7.288], [3.15, 5.438, -7.27], [1.577, 0.917, -7.931], [-1.571, 2.721, -5.373], [-0.001, 5.45, -5.373], [0.002, -0.004, -5.382], [1.571, 2.727, -5.382], [1.574, 6.354, -4.812], [-1.576, 6.358, -4.814], [3.146, 3.627, -4.814], [-0.001, 3.632, -4.812], [1.573, 6.356, -2.846], [-1.573, 6.356, -2.846], [3.145, 3.632, -2.846], [0.0, 3.632, -2.846], [-1.573, 2.724, -2.178], [0.0, 5.448, -2.178], [0.0, 0.0, -2.178], [1.573, 2.724, -2.178], [-1.573, 2.724, -0.286], [0.0, 5.448, -0.286], [0.0, 0.0, -0.286], [1.573, 2.724, -0.286], [1.573, 6.356, 0.286], [-1.573, 6.356, 0.286], [3.145, 3.632, 0.286], [0.0, 3.632, 0.286], [1.573, 6.356, 2.252], [-1.573, 6.356, 2.252], [3.145, 3.632, 2.252], [0.0, 3.632, 2.252], [-1.573, 2.724, 2.919], [0.0, 5.448, 2.919], [0.0, 0.0, 2.919], [1.573, 2.724, 2.919], [-1.57, 2.722, 4.816], [-0.0, 5.449, 4.816], [0.001, -0.002, 4.816], [1.573, 2.726, 4.816], [1.574, 6.353, 5.386], [-1.574, 6.358, 5.386], [3.148, 3.629, 5.388], [-0.001, 3.634, 5.388], [1.572, 0.921, 7.349], [1.585, 6.347, 7.349], [-0.003, 3.639, 7.356], [3.151, 3.624, 7.356], [-0.002, 5.465, 8.01], [-3.131, 5.436, 8.01], [3.153, 5.438, 8.013], [1.568, 2.734, 8.013], [-0.011, 5.445, 9.901], [1.567, 8.161, 9.901], [1.565, 2.784, 9.919], [-1.523, 2.684, 9.919], [1.552, 0.951, 10.464], [1.601, 6.314, 10.464], [-0.017, 3.667, 10.456], [3.169, 3.598, 10.456], [-0.211, 3.979, 12.395], [3.342, 3.274, 12.395], [1.449, 1.084, 12.627], [1.666, 6.156, 12.627], [-0.799, 2.263, 14.053], [1.562, 3.617, 14.053], [3.665, 2.706, 15.316], [-0.537, 4.536, 15.321], [1.878, 5.8, 15.567], [1.25, 1.44, 15.568], [-0.795, 2.26, 16.852], [1.567, 3.619, 16.852], [1.334, 1.3, 18.265], [1.799, 5.942, 18.264], [-0.436, 4.374, 18.286], [3.577, 2.871, 18.284], [1.572, 3.617, 19.713], [-0.792, 2.263, 19.713]]}}], "run_times": ["structure search with the learned potential PET-MAD, 3 runs (100 to 170 atoms): 581 to 827 s each on 16 vCPUs (AMD EPYC, Intel Xeon).", "r²SCAN relaxation in our DFT code, 3 runs (100 to 170 atoms): 310 to 772 s each on 16 vCPUs (Intel Xeon).", "r²SCAN single point in our DFT code (169 atoms): 2,706 s on 16 vCPUs (Intel Xeon).", "r²SCAN single point in our DFT code, 2 runs (100 to 170 atoms): 148 to 372 s each on 16 vCPUs (AMD EPYC)."]}